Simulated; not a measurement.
{"formula": "LaC2", "space_group": "I4/mmm", "property": "relaxed structure and ground state", "method": {"name": "r²SCAN", "program": "dft", "in_general": "The crystal is relaxed with density functional theory in a plane-wave PAW code, using r²SCAN, a meta-GGA functional, with spin. DFT starts from a learned potential's guess (PET-MAD or PET-OMat) where that lies near the starting structure, and from the starting structure too where the guess goes far. A few collinear magnetic orders are tried wherever a moment survives, and the relaxation keeps the starting symmetry unless such an order lowers it. All this is at 0 K, for perfectly ordered crystals, without zero-point energy, spin–orbit coupling, a Hubbard U or long-range dispersion forces."}, "structure": {"cell": {"a": 3.954, "c": 6.577}, "sites": [["La", "2a", 0, 0, 0], ["C", "4e", 0, 0, 0.4021]], "relaxed_in": "r²SCAN", "starting_structure": "a measured one from the Crystallography Open Database", "before_relaxation": {"space_group": "I4/mmm", "cell": {"a": 3.934, "c": 6.572}, "sites": [["La", "2a", 0, 0, 0], ["C", "4e", 0, 0, 0.403]]}}, "values": {"volume_Å3_per_atom": 17.13, "density_g_per_cm3": 5.26, "formation_energy_eV_per_atom": -0.322, "cohesive_energy_eV_per_atom": 6.71, "band_gap_eV": 0.0, "magnetic_order": "none"}, "measured": ["Measured at an unlisted temperature: a = 3.934 Å and c = 6.572 Å (Atoji et al., Journal of the American Chemical Society 80, 1804, 1958; COD 4124622). The relaxed volume is 1.1% larger. In the measured cell, the relaxed fractional coordinates put every atom within 0.01 Å of its measured place."], "notes_on_the_results": {"notes": ["Relaxed LaC₂: space group I4/mmm, 3 atoms in the primitive cell, 17.13 Å³ per atom, 5.26 g/cm³", "Neighbours: La has 10 C (2 at 2.64 and 8 at 2.87 Å) and 4 La at 3.95 Å. C has 1 C at 1.29 Å and 5 La (1 at 2.64 and 4 at 2.87 Å).", "Formation energy: −0.322 eV per atom, from double hcp La (space group P6_3/mmc) and graphite (space group P6_3/mmc).", "Cohesive energy: 6.71 eV per atom, from free atoms. The elements' own are La 3.93, C 7.61. The calculated values leave out spin–orbit coupling.", "Magnetism: no moments. No lower state came from starting with parallel spins.", "Band gap (r²SCAN): none, so it is a metal. The density of states at the Fermi level, averaged over about 0.1 eV, is 0.33 per eV per atom."]}, "run_times": {"this_calculation": ["r²SCAN single point, 4 runs (3 atoms): from 2 s (600 k-points, light settings) to 5 s (200 k-points, spin-polarised) on 4 vCPUs, summing to 13 s.", "r²SCAN relaxation (3 atoms, 800 k-points, 5 steps): 6 s on 4 vCPUs (Intel Xeon).", "r²SCAN relaxation (3 atoms, 4,000 k-points, 4 steps): 9 s on 16 vCPUs (Intel Xeon).", "r²SCAN single point with band energies (3 atoms, 800 k-points, bands at 349 k-points): 10 s on 4 vCPUs (Intel Xeon).", "Together these used 4.3 vCPU-minutes."]}}